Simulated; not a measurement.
{"material": "amorphous SiO₂/largely crystalline HfO₂ with an oxide layer of 75% Ba and 25% Mg", "family": "dipole layers between amorphous silica and largely crystalline hafnia", "design": {"dopant": "Ba", "codopant": "Mg", "share": 25}, "added_cations_1e14_per_cm2": {"Ba": 5.44, "Mg": 1.81}, "method": "Learned potentials made this structure. NEP89 quenched the two films, and PET-MAD relaxed them, and then, with every mass set to 25 u, melted the middle of the stack at 5000 K, held it at 3200 K for 4.5 ps, cooled it to 1400 K in 9 ps and then to 100 K, and relaxed it. r²SCAN at 500 eV (PAW, Γ point, dipole correction) then relaxed it for up to 12 steps, towards 0.12 eV/Å. Atoms tagged 0 stayed where the potentials put them, and those tagged 2 moved as one body. The undoped stacks' and crystalline oxides' values were calculated beforehand in the DFT code, with the same PAW files. A threshold shift is the vacuum step of a blank, which is the same stack with a layer of HfO₂, less this stack's.", "check_against_measurements": "This method missed its check: for six elements, differences between mean shifts were 0.32 V off, where 0.25 was allowed and predicting no change gives 0.44. That supports a large change's direction, and not its size. The other quantities are unchecked. No measured shift was compared for Ba.", "limits": "There is no silicon channel, gate metal or fixed charge, and the layer was put at the interface by hand. The potentials have no explicit long-range electrostatics. PET-MAD's energies favour large dipoles more than r²SCAN's do, so it probably exaggerates differences between layers. The slab's free faces can set its gap. The melt's height is fixed by an assumed volume for each oxide, which the added thickness mostly repeats.", "note": "This is one small glass. Its step scatters from glass to glass by 0.6 to 1.2 V, depending on the layer, so only the mean of many is a prediction. A state's shares are as the DFT code divides it among the atoms, and another division would give other shares.", "zero_of_the_shifts": "The blank only adds HfO₂ to HfO₂, which should shift nothing, yet its vacuum step lies 0.26 ± 0.05 V from that of the stack with no layer, for an unknown cause. So the zero of these shifts is unsure by about that much, and those from the blank were mostly more negative than the measured ones.", "threshold_shift_of_all_cells_V": {"mean": -1.314, "standard_error": 0.082, "cells": 126, "mean_from_the_stack_with_no_layer": -1.048}, "r2SCAN": {"vacuum_step_hafnia_less_silica_eV": -0.311, "slab_gap_eV": 3.627, "highest_filled_state_shares": {"O": 0.89, "Si": 0.0, "Hf": 0.01, "Ba": 0.08, "Mg": 0.02}, "lowest_empty_state_shares": {"O": 0.67, "Si": 0.2, "Hf": 0.01, "Ba": 0.11, "Mg": 0.01}, "threshold_shift_V": -1.282, "largest_force_left_eV_per_angstrom": 0.102, "dopants": {"Ba": {"effective_coordination_number": 5.25, "oxygen_bond_angstrom": 2.678, "share_of_its_oxygens_on_Si": 0.4, "share_of_its_oxygens_on_Hf": 0.55}, "Mg": {"effective_coordination_number": 3.96, "oxygen_bond_angstrom": 1.969, "share_of_its_oxygens_on_Si": 0.12, "share_of_its_oxygens_on_Hf": 0.75}}, "Si_O_Si_bridges": 46, "oxygens_on_one_Si": 4, "O_O_bonds": 0}, "structure_from_the_learned_potentials": {"cell_angstrom": [10.5, 10.5, 29.0], "elements": "O O O Si O O Si O O Si Si Si O O Si Si O Si O Si O Si Si Si O O Si O Si O O O Si Si O O Si O O Si O O Si O O O O O O O O O O Si O Si Si O O Si O O O O O O O O Si O O O O O O O Hf Hf Hf Hf Hf Hf O Hf O Hf O O O O Hf O Hf O O O Hf O O Hf O O O O O O Hf Hf O O O O Hf Hf O O O O O O O O O O Hf O O O O O Hf Hf Hf Hf O Hf O Hf O O O O O Hf Ba Ba Ba O O Ba Mg O O O Ba Mg O O O Ba", "tags": "1001000010000011101111011111001000101000010000101111001100011000011101012112222121111112122211222211221111112121212121112122212122112222121212211111111111111111", "positions_angstrom": [[1.056, 8.618, 14.613], [1.394, 6.51, 7.307], [8.62, 4.161, 5.05], [0.554, 6.765, 11.002], [8.257, 10.079, 8.589], [5.277, 7.773, 5.521], [3.845, 8.242, 6.089], [9.301, 0.424, 6.488], [5.095, 8.332, 10.031], [4.896, 7.31, 8.8], [1.675, 0.043, 8.675], [8.517, 4.153, 8.177], [9.757, 8.275, 7.221], [2.667, 0.768, 7.638], [7.864, 10.116, 10.178], [6.792, 1.678, 10.744], [5.758, 2.301, 11.858], [6.628, 7.547, 6.375], [4.286, 5.964, 9.518], [2.72, 0.188, 11.727], [4.053, 2.268, 9.811], [7.646, 7.752, 12.207], [4.367, 3.67, 6.092], [4.819, 8.346, 11.625], [1.499, 10.442, 12.726], [9.997, 5.691, 11.571], [8.481, 5.09, 11.235], [0.693, 8.006, 12.044], [2.022, 5.938, 5.924], [6.277, 7.185, 7.942], [8.243, 8.816, 11.044], [3.202, 4.806, 5.958], [3.911, 0.792, 6.627], [8.727, 9.536, 7.139], [6.547, 2.568, 9.401], [3.847, 7.892, 7.693], [0.488, 9.194, 13.213], [3.892, 2.138, 5.669], [4.679, 3.568, 7.682], [0.535, 7.675, 8.027], [0.061, 2.708, 6.218], [8.264, 3.854, 12.203], [7.195, 4.681, 5.72], [7.486, 8.92, 6.307], [1.434, 8.998, 8.271], [0.747, 5.16, 5.207], [8.363, 7.44, 13.581], [3.81, 9.864, 5.847], [0.108, 7.188, 9.511], [8.343, 1.112, 10.901], [6.149, 8.413, 12.532], [3.208, 1.714, 12.161], [7.202, 4.192, 7.258], [10.064, 4.243, 5.869], [7.424, 6.343, 11.405], [3.573, 5.752, 10.972], [5.148, 2.332, 8.61], [7.341, 6.294, 5.659], [0.371, 0.977, 8.474], [4.235, 2.691, 11.357], [2.216, 0.114, 10.198], [2.702, 7.331, 5.335], [9.688, 4.899, 7.32], [8.979, 2.593, 8.294], [5.714, 4.137, 5.242], [1.974, 5.946, 10.918], [3.902, 4.265, 11.58], [8.402, 4.781, 9.635], [9.943, 1.676, 7.342], [3.884, 9.602, 12.019], [5.21, 1.019, 7.623], [6.3, 0.133, 10.37], [10.011, 0.867, 23.95], [1.335, 1.665, 18.151], [3.003, 9.332, 20.179], [1.262, 3.26, 21.935], [3.014, 4.677, 22.416], [1.262, 2.015, 23.522], [8.268, 7.259, 23.526], [10.162, 5.683, 18.465], [6.514, 4.678, 22.415], [8.251, 3.135, 19.752], [1.063, 4.231, 18.159], [8.265, 8.572, 19.883], [1.211, 9.534, 18.213], [3.039, 0.34, 18.493], [6.465, 4.454, 20.29], [8.273, 8.509, 21.943], [1.599, 6.621, 18.921], [1.263, 5.788, 22.135], [10.014, 9.924, 22.428], [1.265, 8.509, 21.942], [1.299, 3.004, 19.829], [9.997, 6.356, 16.639], [10.018, 8.556, 23.905], [3.013, 8.558, 23.898], [8.263, 2.012, 23.52], [3.011, 3.31, 23.891], [10.006, 1.969, 19.94], [6.33, 5.668, 18.441], [10.012, 3.308, 23.896], [4.762, 0.539, 22.132], [10.039, 9.746, 20.269], [9.764, 7.274, 19.649], [6.521, 9.728, 20.294], [4.884, 4.243, 18.117], [4.93, 8.308, 19.849], [3.011, 5.314, 17.879], [4.765, 5.792, 22.127], [3.019, 6.641, 16.452], [6.511, 3.309, 23.886], [4.445, 6.689, 18.83], [3.011, 9.926, 22.425], [6.552, 0.526, 18.296], [3.018, 6.115, 23.944], [6.524, 1.964, 19.908], [8.265, 0.536, 22.136], [10.039, 4.462, 20.305], [10.213, 0.402, 16.392], [4.69, 1.593, 18.2], [3.013, 0.869, 23.947], [8.286, 9.676, 18.23], [1.261, 0.537, 22.138], [4.76, 3.265, 21.932], [6.513, 9.926, 22.424], [8.248, 4.686, 18.321], [6.515, 6.115, 23.943], [3.035, 0.135, 16.453], [8.269, 3.26, 21.934], [8.266, 5.788, 22.132], [9.969, 0.575, 18.367], [4.737, 3.002, 19.789], [4.762, 2.015, 23.516], [4.766, 7.262, 23.522], [10.014, 6.114, 23.948], [10.015, 4.675, 22.42], [8.274, 1.774, 18.13], [1.265, 7.26, 23.527], [6.588, 6.502, 16.688], [6.516, 8.557, 23.896], [3.003, 1.756, 20.061], [4.764, 8.514, 21.94], [6.511, 0.869, 23.945], [1.13, 8.321, 19.792], [9.974, 2.056, 13.139], [8.45, 9.184, 15.554], [1.392, 5.866, 14.77], [4.839, 9.542, 18.325], [6.39, 0.29, 16.352], [4.761, 8.326, 16.014], [1.306, 9.794, 16.169], [3.008, 4.338, 20.155], [9.608, 9.965, 13.354], [10.486, 3.597, 15.044], [4.527, 2.131, 15.712], [1.066, 2.979, 16.556], [6.776, 7.246, 19.666], [2.801, 3.903, 16.317], [4.103, 6.911, 11.996], [8.312, 5.174, 15.179]]}, "structure_after_r2SCAN": {"cell_angstrom": [10.5, 10.5, 29.0], "elements": "O O O Si O O Si O O Si Si Si O O Si Si O Si O Si O Si Si Si O O Si O Si O O O Si Si O O Si O O Si O O Si O O O O O O O O O O Si O Si Si O O Si O O O O O O O O Si O O O O O O O Hf Hf Hf Hf Hf Hf O Hf O Hf O O O O Hf O Hf O O O Hf O O Hf O O O O O O Hf Hf O O O O Hf Hf O O O O O O O O O O Hf O O O O O Hf Hf Hf Hf O Hf O Hf O O O O O Hf Ba Ba Ba O O Ba Mg O O O Ba Mg O O O Ba", "tags": "1001000010000011101111011111001000101000010000101111001100011000011101012112222121111112122211222211221111112121212121112122212122112222121212211111111111111111", "positions_angstrom": [[0.964, 8.705, 14.41], [1.394, 6.51, 7.307], [8.62, 4.161, 5.05], [0.486, 6.685, 10.933], [8.257, 10.079, 8.589], [5.277, 7.773, 5.521], [3.845, 8.242, 6.089], [9.301, 0.424, 6.488], [5.028, 8.352, 10.023], [4.896, 7.31, 8.8], [1.675, 0.043, 8.675], [8.517, 4.153, 8.177], [9.757, 8.275, 7.221], [2.667, 0.768, 7.638], [7.789, 10.127, 10.155], [6.799, 1.725, 10.752], [5.725, 2.307, 11.861], [6.628, 7.547, 6.375], [4.254, 5.966, 9.49], [2.681, 0.213, 11.709], [4.033, 2.272, 9.788], [7.531, 7.695, 12.093], [4.367, 3.67, 6.092], [4.711, 8.336, 11.607], [1.378, 10.507, 12.598], [9.871, 5.702, 11.551], [8.368, 5.07, 11.196], [0.74, 7.974, 11.89], [2.022, 5.938, 5.924], [6.277, 7.185, 7.942], [8.069, 8.744, 10.912], [3.202, 4.806, 5.958], [3.911, 0.792, 6.627], [8.727, 9.536, 7.139], [6.532, 2.617, 9.409], [3.847, 7.892, 7.693], [0.409, 9.194, 12.985], [3.892, 2.138, 5.669], [4.679, 3.568, 7.682], [0.535, 7.675, 8.027], [0.061, 2.708, 6.218], [8.105, 3.795, 12.099], [7.195, 4.681, 5.72], [7.486, 8.92, 6.307], [1.434, 8.998, 8.271], [0.747, 5.16, 5.207], [8.333, 7.341, 13.394], [3.81, 9.864, 5.847], [0.05, 7.128, 9.455], [8.319, 1.085, 10.897], [6.049, 8.353, 12.506], [3.206, 1.714, 12.146], [7.202, 4.192, 7.258], [10.064, 4.243, 5.869], [7.254, 6.282, 11.31], [3.498, 5.726, 10.914], [5.148, 2.332, 8.61], [7.341, 6.294, 5.659], [0.371, 0.977, 8.474], [4.214, 2.692, 11.328], [2.271, 0.104, 10.163], [2.702, 7.331, 5.335], [9.688, 4.899, 7.32], [8.979, 2.593, 8.294], [5.714, 4.137, 5.242], [1.884, 5.819, 10.848], [3.883, 4.266, 11.553], [8.383, 4.81, 9.598], [9.943, 1.676, 7.342], [3.806, 9.595, 12.07], [5.21, 1.019, 7.623], [6.245, 0.198, 10.325], [10.164, 1.235, 23.402], [1.5, 1.996, 17.626], [3.157, 9.707, 19.607], [1.415, 3.628, 21.386], [3.167, 5.045, 21.867], [1.414, 2.383, 22.974], [8.42, 7.627, 22.977], [10.337, 6.021, 17.959], [6.666, 5.046, 21.867], [8.406, 3.499, 19.204], [1.259, 4.583, 17.634], [8.404, 8.975, 19.368], [1.341, 9.883, 17.665], [3.212, 0.698, 17.941], [6.616, 4.82, 19.752], [8.426, 8.877, 21.394], [1.746, 6.985, 18.388], [1.416, 6.156, 21.587], [10.167, 10.292, 21.88], [1.418, 8.877, 21.394], [1.475, 3.352, 19.295], [10.088, 6.589, 16.112], [10.17, 8.924, 23.356], [3.166, 8.926, 23.35], [8.416, 2.38, 22.972], [3.164, 3.678, 23.342], [10.161, 2.341, 19.377], [6.487, 6.064, 17.965], [10.165, 3.676, 23.347], [4.915, 0.907, 21.583], [10.188, 10.122, 19.727], [9.886, 7.692, 18.984], [6.659, 10.115, 19.751], [5.071, 4.629, 17.574], [5.084, 8.704, 19.304], [3.195, 5.681, 17.35], [4.918, 6.16, 21.579], [3.183, 6.974, 15.911], [6.663, 3.677, 23.338], [4.606, 7.074, 18.297], [3.164, 10.294, 21.876], [6.701, 0.918, 17.696], [3.171, 6.483, 23.395], [6.684, 2.338, 19.327], [8.418, 0.904, 21.588], [10.191, 4.836, 19.756], [10.348, 0.742, 15.819], [4.83, 1.977, 17.62], [3.165, 1.237, 23.398], [8.418, 10.087, 17.719], [1.414, 0.905, 21.589], [4.913, 3.633, 21.384], [6.665, 10.294, 21.875], [8.391, 5.042, 17.796], [6.667, 6.483, 23.394], [3.176, 0.458, 15.897], [8.422, 3.628, 21.386], [8.418, 6.156, 21.583], [10.103, 0.954, 17.805], [4.902, 3.374, 19.234], [4.914, 2.383, 22.968], [4.919, 7.63, 22.973], [10.166, 6.482, 23.399], [10.167, 5.043, 21.872], [8.442, 2.184, 17.539], [1.418, 7.628, 22.978], [6.799, 6.925, 16.234], [6.668, 8.925, 23.347], [3.176, 2.116, 19.512], [4.917, 8.882, 21.391], [6.663, 1.237, 23.396], [1.269, 8.691, 19.242], [9.676, 1.901, 13.383], [8.745, 8.896, 15.397], [1.518, 6.036, 14.288], [5.02, 9.921, 17.758], [6.576, 0.704, 15.771], [4.921, 8.679, 15.457], [1.445, 10.112, 15.672], [3.174, 4.706, 19.607], [9.472, 9.832, 13.031], [10.607, 3.825, 14.682], [4.656, 2.421, 15.095], [1.305, 3.292, 16.083], [6.925, 7.636, 19.172], [2.998, 4.237, 15.796], [3.941, 6.922, 11.938], [8.38, 5.136, 14.933]]}, "run_times": ["melt and quench of 2 cells with the learned potential PET-MAD, 64 runs (160 atoms): 1,938 to 5,224 s each on 4 vCPUs (AMD EPYC, Intel Xeon).", "r²SCAN relaxation, 127 runs (160 atoms): 118 to 1,087 s each on 16 vCPUs (AMD EPYC, Intel Xeon).", "HSE06 single point, 4 runs (160 atoms): 480 to 941 s each on 16 vCPUs (AMD EPYC, Intel Xeon)."]}